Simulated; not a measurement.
{"formula": "LaCuTa2O7Br", "space_group": "P4/mmm", "property": "magnetic ordering temperature, exchange couplings and magnons", "method": {"name": "r²SCAN linear response, with a classical Monte Carlo", "program": "The DFT code and UppASD 6.0.2", "known_error": "On insulators it came within a fifth of the measured ordering temperature for 10 of 16 in our first test, but within a quarter for only 3 of 11 in a second, where it gave 0.5 to 5 times the measured one."}, "notes": ["The spins are turned slightly, with all the electrons free to relax, and the energy is mapped on E = −Σ J e·e over pairs of unit vectors, so a positive J favours parallel spins.", "The magnons are from linear spin-wave theory without anisotropy.", "The response is on a k-mesh of 72 points, with 252 empty bands and a smearing of 0.05 eV.", "The response leaves out the U with which the crystal was relaxed.", "The Curie–Weiss temperature is much rougher than an ordering temperature, and can have the wrong sign where couplings compete.", "A coupling's neighbours are the number of such pairs that an atom of its first site has, on average.", "With the same couplings, quantum spins S would have mean-field and Curie–Weiss temperatures (S + 1)/S times as large as these classical ones.", "On Cu, r²SCAN's magnons are probably too high, as Sr₂CuO₂Cl₂'s are by over half.", "The values leave out spin–orbit coupling.", "The remaining notes are on the crystal's structure and ground state.", "In our tests on ten oxides and oxychlorides of divalent Cu, the gap in r²SCAN with a U missed measured ones by 0.4 eV on average, and was from 1.0 too narrow to 0.4 too wide.", "r²SCAN+U can choose the wrong magnetic order, or give one to a crystal that really has none."], "caution": "Some of these results are doubtful; see the notes after them.", "values": {"neel_temperature_K": 25, "mean_field_temperature_K": 62, "curie_weiss_temperature_K": -109, "model_keeps_the_order": true, "magnon_bandwidth_meV": 39, "fastest_magnon_speed_km_per_s": 22, "slowest_magnon_speed_km_per_s": 7.2, "mean_spins_with_what_they_induce_μB": {"Cu": 0.86}, "chief_couplings": [{"pair": "Cu–Cu", "distance_Å": 3.89, "neighbours": 2, "spins": "opposed", "J_meV": 0.35}, {"pair": "Cu–Cu", "distance_Å": 3.89, "neighbours": 2, "spins": "parallel", "J_meV": 0.24}, {"pair": "Cu–Cu", "distance_Å": 5.51, "neighbours": 4, "spins": "opposed", "J_meV": -5.46}, {"pair": "Cu–Cu", "distance_Å": 7.79, "neighbours": 2, "spins": "parallel", "J_meV": -1.66}, {"pair": "Cu–Cu", "distance_Å": 7.79, "neighbours": 2, "spins": "parallel", "J_meV": -1.14}, {"pair": "Cu–Cu", "distance_Å": 8.7, "neighbours": 8, "spins": "half opposed", "J_meV": -0.21}, {"pair": "Cu–Cu", "distance_Å": 11.01, "neighbours": 4, "spins": "parallel", "J_meV": -0.35}, {"pair": "Cu–Cu", "distance_Å": 11.73, "neighbours": 2, "spins": "opposed", "J_meV": -0.26}]}, "structure": {"cell": {"a": 3.893, "c": 11.732}, "sites": [["La", "1a", 0, 0, 0], ["Cu", "1d", 0.5, 0.5, 0.5], ["Ta", "2h", 0.5, 0.5, 0.1909], ["O", "1c", 0.5, 0.5, 0], ["O", "2h", 0.5, 0.5, 0.3427], ["O", "4i", 0, 0.5, 0.155], ["Br", "1b", 0, 0, 0.5]], "relaxed_in": "r²SCAN+U (U = 3 eV on Cu)", "starting_structure": "a calculated one from the Materials Project"}, "ground_state": {"method": "r²SCAN+U", "program": "dft", "energy_above_hull_meV_per_atom": 45, "magnetic_order": "antiferromagnetic"}, "notes_on_the_results": {"notes": ["In this calculation it is an insulator, with a gap of 0.38 eV. That is judged on a k-mesh, between whose points so narrow a gap may close.", "All of one atom's couplings add up to: Cu +15.8 meV. In such a sum each counts as positive where it favours this order. The model fades them out between 7 and 14 Å, and each sum is of the faded ones, though the chief couplings are given whole. In the model, parallel spins lie 22 meV per spin above this order, with the structure held.", "In the model this order is stable against every small turn, so no spiral, canting or other order lies lower.", "In one direction its order has next to no stiffness, since its layers or chains are hardly coupled or since couplings cancel, and a lone layer or chain of such spins never quite orders. So the Monte Carlo's figure is only an estimate: the temperature at which the order spreads across the finite sample that was simulated, or across one of its layers. Whether and where the real crystal orders would depend on its anisotropy and on quantum fluctuations, which are left out. Couplings that oppose this order cancel 31% of those that favour it. The Monte Carlo's figure is sensitive to errors in that share.", "In our tests this response put near neighbours' couplings up to about 4 meV too far in favour of the order that it started from. With couplings as weak as these, that can decide whether the order is stable, and raise its temperature and its magnons' energies and speeds."]}, "run_times": {"this_property": ["r²SCAN single point (24 atoms, 48 k-points, spin-polarised, light settings): 86 s on 4 vCPUs (Intel Xeon).", "r²SCAN single point with exchange couplings (24 atoms, 72 k-points, spin-polarised): 5.0 min on 16 vCPUs (Intel Xeon).", "UppASD, classical Heisenberg Monte Carlo temperature scan with the model's ground state and spin waves (2 spins and 54 couplings per cell, supercells of some thousands of spins): 26 s on 16 vCPUs (AMD EPYC).", "Together these used 93 vCPU-minutes."]}}